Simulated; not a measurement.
{"material": "amorphous SiO₂/largely crystalline HfO₂ with an oxide layer of 50% Al and 50% Sc", "family": "dipole layers between amorphous silica and largely crystalline hafnia", "design": {"dopant": "Sc", "codopant": "Al", "share": 50}, "added_cations_1e14_per_cm2": {"Al": 3.63, "Sc": 3.63}, "method": "Learned potentials made this structure. NEP89 quenched the two films, and PET-MAD relaxed them, and then, with every mass set to 25 u, melted the middle of the stack at 5000 K, held it at 3200 K for 4.5 ps, cooled it to 1400 K in 9 ps and then to 100 K, and relaxed it. r²SCAN at 500 eV (PAW, Γ point, dipole correction) then relaxed it for up to 12 steps, towards 0.12 eV/Å. Atoms tagged 0 stayed where the potentials put them, and those tagged 2 moved as one body. The undoped stacks' and crystalline oxides' values were calculated beforehand in the DFT code, with the same PAW files. A threshold shift is the vacuum step of a blank, which is the same stack with a layer of HfO₂, less this stack's.", "check_against_measurements": "This method missed its check: for six elements, differences between mean shifts were 0.32 V off, where 0.25 was allowed and predicting no change gives 0.44. That supports a large change's direction, and not its size. The other quantities are unchecked. Measured with Al alone, in other stacks: +40 mV for each 10¹⁴/cm² (Suarez-Segovia et al., IEEE Electron Device Letters), and +0.12 V for 0.56 nm of its oxide (Zheng et al., IEEE Transactions on Electron Devices, 2022). Measured with Sc alone, in other stacks: −0.05 V for a whole film of its oxide, with fixed charge taken out (Adachi et al., ECS Transactions 11(4), 157, 2007).", "limits": "There is no silicon channel, gate metal or fixed charge, and the layer was put at the interface by hand. The potentials have no explicit long-range electrostatics. PET-MAD's energies favour large dipoles more than r²SCAN's do, so it probably exaggerates differences between layers. The slab's free faces can set its gap. The melt's height is fixed by an assumed volume for each oxide, which the added thickness mostly repeats.", "note": "This is one small glass. Its step scatters from glass to glass by 0.6 to 1.2 V, depending on the layer, so only the mean of many is a prediction. A state's shares are as the DFT code divides it among the atoms, and another division would give other shares.", "zero_of_the_shifts": "The blank only adds HfO₂ to HfO₂, which should shift nothing, yet its vacuum step lies 0.26 ± 0.05 V from that of the stack with no layer, for an unknown cause. So the zero of these shifts is unsure by about that much, and those from the blank were mostly more negative than the measured ones. This layer's mean shift is negative from the blank and positive from the stack with no layer, so the calculation doesn't show which way it moves a threshold.", "threshold_shift_of_all_cells_V": {"mean": -0.108, "standard_error": 0.071, "cells": 127, "mean_from_the_stack_with_no_layer": 0.156}, "r2SCAN": {"vacuum_step_hafnia_less_silica_eV": -2.335, "slab_gap_eV": 4.193, "highest_filled_state_shares": {"O": 0.94, "Si": 0.0, "Hf": 0.01, "Sc": 0.01, "Al": 0.04}, "lowest_empty_state_shares": {"O": 0.4, "Si": 0.0, "Hf": 0.59, "Sc": 0.01, "Al": 0.0}, "threshold_shift_V": 0.913, "largest_force_left_eV_per_angstrom": 0.922, "dopants": {"Al": {"effective_coordination_number": 4.08, "oxygen_bond_angstrom": 1.775, "share_of_its_oxygens_on_Si": 0.31, "share_of_its_oxygens_on_Hf": 0.54}, "Sc": {"effective_coordination_number": 4.72, "oxygen_bond_angstrom": 2.067, "share_of_its_oxygens_on_Si": 0.28, "share_of_its_oxygens_on_Hf": 0.72}}, "Si_O_Si_bridges": 42, "oxygens_on_one_Si": 12, "O_O_bonds": 0}, "structure_from_the_learned_potentials": {"cell_angstrom": [10.5, 10.5, 28.0], "elements": "O O Si O O O O O O Si Si O Si Si Si O O O Si O O O Si O O O Si Si O O Si O O O Si O Si O O Si O O O O O Si O Si O Si Si O O Si Si Si O O O O O Si O O O O Si Si O O O O Hf Hf O Hf O O Hf O Hf O O Hf Hf O Hf O Hf O O O O O O Hf O O O O O Hf O Hf O O Hf Hf O O Hf O O O O O O O O O Hf O O O O Hf O O Hf Hf Hf O O Hf O Hf Hf O O O O O Hf O O Sc O Sc O O O Sc O Al O Al Al O O O Sc Al O O", "tags": "10000100011111010100010000011110100100011101110110011100100100010010101011121212111122212122221111112211112121212221212212112212111122222222112211111111111111111111", "positions_angstrom": [[5.485, 4.19, 10.001], [2.27, 1.735, 8.224], [4.449, 5.534, 6.027], [8.019, 7.15, 5.034], [8.524, 3.012, 6.258], [10.124, 5.101, 10.249], [5.318, 6.712, 5.286], [0.569, 9.319, 8.474], [6.514, 10.289, 7.524], [2.768, 0.772, 9.442], [0.289, 8.41, 11.684], [5.948, 8.763, 9.674], [0.279, 0.969, 11.455], [3.336, 8.109, 12.712], [6.81, 8.898, 8.342], [9.81, 1.735, 15.821], [5.598, 1.404, 5.661], [8.341, 9.031, 8.942], [6.651, 0.181, 5.926], [6.735, 7.722, 7.232], [9.37, 0.597, 7.678], [3.162, 1.871, 12.777], [8.494, 4.187, 7.371], [1.124, 5.967, 8.15], [9.398, 8.479, 6.725], [2.342, 7.92, 7.003], [1.857, 1.486, 6.636], [10.318, 3.486, 9.882], [4.017, 1.498, 10.211], [1.489, 4.682, 12.955], [7.924, 9.642, 15.948], [7.057, 4.287, 8.071], [3.721, 4.053, 11.565], [2.818, 5.676, 5.932], [5.484, 4.293, 8.416], [1.417, 3.428, 10.438], [4.62, 2.615, 6.159], [8.17, 0.663, 5.489], [8.886, 5.684, 6.955], [5.709, 8.078, 11.129], [1.814, 8.413, 12.298], [6.087, 4.979, 12.56], [1.88, 10.378, 6.404], [5.192, 6.586, 10.65], [9.852, 2.071, 10.578], [0.766, 6.183, 9.745], [4.791, 5.529, 7.622], [2.064, 4.526, 11.488], [4.362, 8.827, 11.687], [1.972, 9.331, 7.638], [1.638, 6.504, 6.683], [8.714, 9.317, 14.632], [3.689, 8.632, 14.213], [5.133, 5.129, 11.273], [9.27, 1.555, 6.354], [6.573, 7.714, 5.612], [0.314, 7.635, 10.238], [0.367, 1.914, 6.077], [4.869, 4.063, 5.427], [6.49, 0.247, 19.299], [4.868, 2.918, 7.761], [9.285, 6.987, 6.073], [3.149, 9.836, 8.63], [4.78, 3.913, 14.48], [9.59, 3.572, 8.399], [6.321, 9.27, 5.139], [4.178, 2.288, 11.599], [9.541, 9.507, 7.981], [1.646, 0.668, 10.594], [3.066, 2.214, 5.839], [2.138, 5.873, 10.587], [0.346, 6.641, 5.681], [4.572, 4.078, 18.739], [8.041, 4.185, 18.782], [3.362, 0.699, 15.52], [2.872, 0.525, 21.429], [7.948, 8.292, 16.947], [8.122, 9.617, 20.95], [4.589, 9.253, 18.953], [6.371, 7.212, 22.963], [1.011, 4.157, 18.878], [1.173, 7.986, 17.246], [9.834, 5.437, 19.279], [9.908, 6.788, 17.326], [9.872, 5.773, 21.44], [2.868, 4.399, 22.914], [8.125, 3.108, 22.536], [2.754, 6.13, 15.486], [4.623, 8.36, 22.534], [6.425, 10.144, 15.575], [1.123, 6.889, 21.148], [4.62, 1.644, 21.143], [4.622, 6.891, 21.145], [2.87, 9.649, 22.897], [9.788, 8.237, 18.871], [8.114, 9.41, 18.89], [6.301, 2.996, 19.151], [0.987, 5.374, 17.232], [2.894, 0.189, 19.341], [2.668, 3.003, 18.78], [9.87, 7.211, 22.963], [2.872, 5.772, 21.44], [8.355, 0.202, 17.186], [1.106, 9.387, 18.806], [8.102, 5.68, 17.366], [6.352, 8.174, 18.911], [6.371, 5.775, 21.437], [3.422, 2.433, 14.633], [9.876, 1.958, 22.956], [2.869, 8.183, 19.057], [8.122, 8.363, 22.535], [4.658, 5.517, 17.255], [8.127, 4.367, 20.957], [1.126, 1.643, 21.138], [1.117, 9.615, 20.95], [7.751, 3.006, 17.117], [6.374, 9.655, 22.906], [4.674, 0.117, 17.521], [4.627, 9.616, 20.951], [9.877, 4.401, 22.914], [2.77, 6.715, 17.52], [2.872, 1.955, 22.963], [4.596, 2.672, 17.186], [1.088, 0.448, 17.481], [4.618, 4.365, 20.957], [4.621, 3.108, 22.538], [6.355, 5.489, 19.21], [6.372, 4.402, 22.908], [6.359, 6.742, 17.41], [4.519, 5.928, 14.623], [4.55, 9.595, 15.676], [1.729, 3.065, 15.233], [8.12, 6.892, 21.146], [9.874, 0.524, 21.43], [6.372, 1.961, 22.959], [1.122, 8.359, 22.534], [6.372, 0.526, 21.431], [2.874, 7.209, 22.966], [9.871, 9.653, 22.905], [8.123, 1.643, 21.143], [2.844, 5.502, 19.214], [7.347, 2.754, 14.404], [1.125, 3.108, 22.536], [1.122, 4.364, 20.955], [0.395, 1.557, 12.954], [8.28, 7.647, 13.667], [3.787, 6.527, 12.865], [0.804, 5.313, 14.804], [9.893, 6.643, 15.352], [4.429, 8.087, 17.046], [9.787, 0.273, 19.266], [6.29, 1.632, 17.706], [9.822, 3.933, 14.67], [0.253, 2.398, 14.457], [6.87, 7.998, 12.235], [8.554, 3.023, 15.55], [9.967, 1.255, 17.59], [6.163, 6.808, 15.309], [9.853, 7.53, 12.632], [10.202, 9.933, 11.529], [2.975, 1.342, 17.667], [6.214, 3.423, 13.39], [10.016, 2.886, 18.448], [5.646, 2.305, 12.188]]}, "structure_after_r2SCAN": {"cell_angstrom": [10.5, 10.5, 28.0], "elements": "O O Si O O O O O O Si Si O Si Si Si O O O Si O O O Si O O O Si Si O O Si O O O Si O Si O O Si O O O O O Si O Si O Si Si O O Si Si Si O O O O O Si O O O O Si Si O O O O Hf Hf O Hf O O Hf O Hf O O Hf Hf O Hf O Hf O O O O O O Hf O O O O O Hf O Hf O O Hf Hf O O Hf O O O O O O O O O Hf O O O O Hf O O Hf Hf Hf O O Hf O Hf Hf O O O O O Hf O O Sc O Sc O O O Sc O Al O Al Al O O O Sc Al O O", "tags": "10000100011111010100010000011110100100011101110110011100100100010010101011121212111122212122221111112211112121212221212212112212111122222222112211111111111111111111", "positions_angstrom": [[5.262, 4.301, 9.991], [2.27, 1.735, 8.224], [4.449, 5.534, 6.027], [8.019, 7.15, 5.034], [8.524, 3.012, 6.258], [10.011, 4.981, 10.293], [5.318, 6.712, 5.286], [0.569, 9.319, 8.474], [6.514, 10.289, 7.524], [2.724, 0.744, 9.426], [0.332, 8.325, 11.502], [5.953, 8.886, 9.681], [0.173, 0.835, 11.365], [3.329, 7.889, 12.346], [6.81, 8.898, 8.342], [9.371, 1.241, 15.65], [5.598, 1.404, 5.661], [8.343, 9.02, 8.936], [6.651, 0.181, 5.926], [6.735, 7.722, 7.232], [9.37, 0.597, 7.678], [3.207, 1.65, 12.815], [8.494, 4.187, 7.371], [1.124, 5.967, 8.15], [9.398, 8.479, 6.725], [2.342, 7.92, 7.003], [1.857, 1.486, 6.636], [10.214, 3.378, 9.887], [3.96, 1.408, 10.212], [1.329, 4.472, 12.893], [7.406, 9.195, 15.754], [7.057, 4.287, 8.071], [3.543, 3.872, 11.531], [2.818, 5.676, 5.932], [5.484, 4.293, 8.416], [1.301, 3.284, 10.364], [4.62, 2.615, 6.159], [8.17, 0.663, 5.489], [8.886, 5.684, 6.955], [5.912, 8.072, 11.073], [1.975, 8.418, 11.69], [5.825, 4.993, 12.604], [1.88, 10.378, 6.404], [5.412, 6.628, 10.529], [9.722, 1.966, 10.558], [0.625, 6.059, 9.699], [4.791, 5.529, 7.622], [1.939, 4.354, 11.422], [4.622, 8.737, 11.876], [1.972, 9.331, 7.638], [1.638, 6.504, 6.683], [8.439, 9.048, 14.596], [3.298, 7.877, 14.001], [4.914, 5.282, 11.273], [9.27, 1.555, 6.354], [6.573, 7.714, 5.612], [0.057, 7.492, 10.123], [0.367, 1.914, 6.077], [4.869, 4.063, 5.427], [5.904, -0.27, 19.082], [4.868, 2.918, 7.761], [9.285, 6.987, 6.073], [3.149, 9.836, 8.63], [4.381, 3.73, 14.323], [9.59, 3.572, 8.399], [6.321, 9.27, 5.139], [4.1, 2.207, 11.589], [9.541, 9.507, 7.981], [1.551, 0.612, 10.528], [3.066, 2.214, 5.839], [1.972, 5.735, 10.561], [0.346, 6.641, 5.681], [3.957, 3.545, 18.502], [7.424, 3.711, 18.586], [2.894, 0.14, 15.219], [2.261, -0.046, 21.204], [7.37, 7.827, 16.718], [7.511, 9.045, 20.725], [3.966, 8.76, 18.716], [5.76, 6.64, 22.738], [0.467, 3.638, 18.64], [0.569, 7.468, 17.042], [9.236, 4.877, 19.037], [9.315, 6.284, 17.115], [9.26, 5.201, 21.215], [2.257, 3.827, 22.689], [7.514, 2.536, 22.312], [2.26, 5.728, 15.28], [4.012, 7.788, 22.309], [5.916, 9.652, 15.299], [0.512, 6.317, 20.923], [4.009, 1.072, 20.918], [4.011, 6.319, 20.92], [2.259, 9.077, 22.672], [9.166, 7.68, 18.66], [7.508, 8.893, 18.667], [5.661, 2.478, 18.872], [0.414, 4.899, 16.997], [2.301, -0.34, 19.086], [2.144, 2.465, 18.472], [9.259, 6.639, 22.738], [2.261, 5.2, 21.215], [7.751, -0.249, 17.012], [0.506, 8.831, 18.591], [7.5, 5.177, 17.125], [5.743, 7.669, 18.692], [5.76, 5.204, 21.212], [3.237, 2.094, 14.732], [9.265, 1.387, 22.732], [2.259, 7.64, 18.887], [7.511, 7.791, 22.31], [4.058, 5.048, 17.156], [7.516, 3.796, 20.732], [0.515, 1.071, 20.913], [0.506, 9.043, 20.725], [7.364, 2.435, 17.027], [5.763, 9.083, 22.681], [4.137, -0.37, 17.284], [4.016, 9.044, 20.726], [9.266, 3.829, 22.689], [2.193, 6.218, 17.328], [2.261, 1.384, 22.738], [4.066, 2.164, 16.768], [0.51, -0.149, 17.243], [4.006, 3.793, 20.733], [4.01, 2.536, 22.313], [5.789, 4.965, 19.024], [5.761, 3.83, 22.683], [5.758, 6.248, 17.215], [3.979, 5.701, 14.265], [4.051, 9.071, 15.444], [1.45, 2.526, 15.295], [7.509, 6.32, 20.921], [9.263, -0.048, 21.205], [5.761, 1.39, 22.734], [0.511, 7.787, 22.31], [5.761, -0.046, 21.206], [2.263, 6.637, 22.741], [9.26, 9.081, 22.68], [7.512, 1.071, 20.918], [2.233, 4.953, 19.018], [6.896, 2.646, 14.437], [0.514, 2.536, 22.311], [0.511, 3.792, 20.73], [0.276, 1.328, 12.89], [8.485, 7.461, 13.452], [3.711, 6.224, 12.242], [0.398, 4.976, 14.617], [9.35, 6.235, 15.102], [3.772, 7.645, 16.872], [9.203, -0.286, 19.05], [5.768, 1.108, 17.465], [9.543, 3.481, 14.616], [-0.008, 1.954, 14.457], [7.174, 7.924, 12.043], [8.212, 2.603, 15.458], [9.418, 0.712, 17.396], [5.477, 6.468, 15.218], [10.265, 7.45, 12.737], [10.128, 9.787, 11.402], [2.352, 0.784, 17.35], [5.918, 3.394, 13.326], [9.627, 2.281, 18.246], [5.61, 2.311, 12.034]]}, "run_times": ["melt and quench of 2 cells with the learned potential PET-MAD, 64 runs (164 atoms): 2,060 to 5,225 s each on 4 vCPUs (AMD EPYC, Intel Xeon).", "r²SCAN relaxation, 128 runs (164 atoms): 98 to 963 s each on 16 vCPUs (AMD EPYC, Intel Xeon).", "HSE06 single point, 4 runs (164 atoms): 377 to 1,376 s each on 16 vCPUs (AMD EPYC, Intel Xeon)."]}